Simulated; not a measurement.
{"formula": "Ca2CdN2", "space_group": "I4/mmm", "property": "band gap", "method": {"name": "HSE06, without phonons or spin–orbit coupling, but for the values that name the coupling", "program": "dft", "known_error": "In our tests on 27 semiconductors to which it gave under 1 eV, HSE06 missed the measured gap by 0.2 eV on average."}, "notes": ["Coordinates of k are in the reciprocal axes of the conventional cell."], "values": {"band_gap_eV": 0.87, "gap_type": "indirect", "valence_top_at": "zone-boundary point k = (0, 0, 1)", "conduction_bottom_at": "zone-boundary point k = (0.5, 0, 0.5)", "least_direct_gap_eV": 1.72, "least_direct_gap_at": "Γ", "band_gap_with_spin_orbit_eV": 0.85}, "structure": {"cell": {"a": 3.571, "c": 13.432}, "sites": [["Ca", "4e", 0, 0, 0.3305], ["Cd", "2a", 0, 0, 0], ["N", "4e", 0, 0, 0.1528]], "relaxed_in": "r²SCAN", "starting_structure": "a calculated one from the Materials Project"}, "ground_state": {"method": "r²SCAN", "program": "dft", "energy_above_hull_meV_per_atom": 4, "band_gap_eV": 0.32, "magnetic_order": "none"}, "notes_on_the_results": {"notes": ["The gap with spin–orbit coupling is HSE06's, less the 0.02 eV that the coupling takes from the gap in r²SCAN on this structure."]}, "run_times": {"this_property": ["HSE06 single point with band energies (5 atoms, 243 k-points, bands at 3 k-points): 21 s on 16 vCPUs (AMD EPYC).", "r²SCAN+SOC single point with band energies (5 atoms, 243 k-points, with a search for the band edges over many further k-points): 5 s on 16 vCPUs (AMD EPYC).", "Together these used 6.9 vCPU-minutes.", "Of these, the runs added for a study of the band edges with spin–orbit coupling (methods run: r²SCAN+SOC) used 80 vCPU-seconds.", "A calculation may also rest on runs that weren't added for it."]}}